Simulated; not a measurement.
{"formula": "Ru12Zn2P7", "space_group": "P-6", "property": "magnetic ground state among collinear orders", "method": {"name": "r²SCAN", "program": "dft", "known_error": "On metals with no moment on V to Ni or in an f shell in our tests, it told rightly whether a magnet has a net moment or is an antiferromagnet in 4 of 7, gave moments to 7 of 18 that have no magnetic order, and made weak magnets' moments several times too large. Its competing phases and elements may have used any of our builds. Put on one zero, their energies agreed within 0.13 meV per atom in nine of ten, but about one magnetic run in fifty ended in another state."}, "notes": ["The moments are spins alone, and a site's is that within a sphere whose radius is about 0.4 of its atom's shortest bond.", "A label such as Ru1 counts that element's sites, in the structure's order."], "caution": "Some of these results are doubtful; see the notes after them.", "values": {"magnetic_order": "ferromagnetic", "kind_of_order_is_decided_in_this_method": false, "net_moment_μB_per_formula_unit": 0.99, "magnetisation_T": 0.04, "site_moments_μB": {"Ru1": 0.07, "Ru2": 0.04, "Ru4": 0.17}, "spin_polarisation_at_fermi_level_percent": -50, "list_of_orders": [{"order": "parallel spins", "energy_meV_per_magnetic_atom": 0}, {"order": "spins opposed in 2/3 of the Ru4–Ru4 pairs at 5.93 Å", "energy_meV_per_magnetic_atom": 1.0}, {"order": "no moments", "energy_meV_per_magnetic_atom": 7.8}]}, "structure": {"cell": {"a": 9.43, "c": 3.723}, "sites": [["Ru", "3j", 0.1318, 0.4369, 0], ["Ru", "3j", 0.3975, 0.19, 0], ["Ru", "3k", 0.0287, 0.7985, 0.5], ["Ru", "3k", 0.5338, 0.4479, 0.5], ["Zn", "1a", 0, 0, 0], ["Zn", "1d", "1/3", "2/3", 0.5], ["P", "1e", "2/3", "1/3", 0], ["P", "3j", 0.0549, 0.6392, 0], ["P", "3k", 0.2801, 0.024, 0.5]], "relaxed_in": "r²SCAN", "starting_structure": "a calculated one from the Alexandria database"}, "ground_state": {"method": "r²SCAN", "program": "dft", "energy_above_hull_meV_per_atom": 5}, "notes_on_the_results": {"notes": ["By their coarse meshes of k-points, the list's energies can be several meV off.", "The polarisation is averaged over about 0.1 eV, and is negative since it favours the minority spin.", "The magnetic order is undecided, since the lowest states are too close to rank with confidence. One of them has opposed spins and no net moment, and the values are for another. DFT often gives a metal weak moments that the real one lacks, so this one's may not be real.", "This is the lowest state found from eight collinear starts. The list's distances and energies, per magnetic atom, are from rougher runs with fewer k-points, on the structure relaxed from parallel spins. With the full k-points, and relaxed only where that promised a gain, the best other state lies 0.9 meV per magnetic atom higher. The atoms that count as magnetic here are 1/4 of the Ru."]}}